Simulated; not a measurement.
{"formula": "LaTaS4", "space_group": "I4_1/amd", "property": "Seebeck coefficient against doping and temperature", "of": {"carriers": "electrons"}, "method": {"name": "Boltzmann equation at a constant relaxation time, on r²SCAN's bands with spin–orbit coupling and without rVV10", "program": "The DFT code and BoltzTraP2 26.3.1", "known_error": "In our only tests with gaps over 1 eV in r²SCAN, on three oxides and TiCoSb, whose gaps reach 2.2 eV, it fell short of all 14 measured coefficients, typically by a third."}, "notes": ["BoltzTraP2 interpolated the bands from 75 k-points that symmetry leaves distinct, and misses further points near the edges by about 2 meV.", "Each mass is that of one parabolic band with as many electrons and the same conductivity or Seebeck coefficient.", "The values without an axis are for grains of all orientations side by side.", "While one sign of carrier conducts, the coefficient depends on how the relaxation time changes with energy, and not on its length. The second set of values has scattering in proportion to the density of states, which in doped crystals missed measurements by more, nearly always falling short, and sometimes had the wrong sign.", "The highest power factor is sought among the dopings of 10¹⁷ to 10²¹ per cm³ that give the coefficient the carriers' own sign, and leave the Fermi level within 0.5 eV of the gap.", "Doping only moves the Fermi level in the static crystal's bands, which is crude at 10²¹ per cm³. Phonon drag and polarons are left out, and whether the crystal can be so doped or so heated isn't calculated.", "The remaining notes are on the crystal's structure and ground state.", "The gap in r²SCAN+rVV10 is typically 20 to 30% too narrow, by our tests."], "values": {"net_doping_per_cm3": [1e+18, 1e+19, 1e+20, 1e+21], "seebeck_coefficient_microvolt_per_K": {"300 K": [-460, -266, -102, -23], "600 K": [-553, -357, -173, -41], "900 K": [-607, -410, -219, -61]}, "seebeck_coefficient_with_scattering_by_density_of_states_microvolt_per_K": {"300 K": [-406, -215, -65, 1], "600 K": [-497, -301, -122, 0], "900 K": [-549, -352, -163, -9]}, "seebeck_coefficient_by_axis_microvolt_per_K": {"a": {"300 K": [-460, -266, -103, -24], "600 K": [-555, -358, -174, -42], "900 K": [-610, -412, -221, -62]}, "c": {"300 K": [-460, -266, -102, -21], "600 K": [-552, -355, -171, -40], "900 K": [-605, -407, -216, -60]}}, "conductivity_over_relaxation_time_1e18_per_ohm_m_s": {"300 K": [0.038, 0.38, 3.5, 26], "600 K": [0.035, 0.35, 3.3, 24], "900 K": [0.032, 0.32, 3.0, 21]}, "conductivity_over_relaxation_time_by_axis_1e18_per_ohm_m_s": {"a": {"300 K": [0.026, 0.26, 2.5, 19], "600 K": [0.024, 0.24, 2.3, 17], "900 K": [0.022, 0.22, 2.1, 15]}, "c": {"300 K": [0.061, 0.61, 5.7, 39], "600 K": [0.056, 0.56, 5.3, 36], "900 K": [0.05, 0.5, 4.8, 32]}}, "fermi_level_above_the_conduction_band_bottom_eV": {"300 K": [-0.07, -0.01, 0.09, 0.38], "600 K": [-0.2, -0.08, 0.06, 0.37], "900 K": [-0.36, -0.18, 0.02, 0.33]}, "conductivity_mass_in_electron_masses": {"300 K": [0.74, 0.75, 0.8, 1.1], "600 K": [0.8, 0.81, 0.84, 1.2], "900 K": [0.89, 0.89, 0.93, 1.4]}, "seebeck_mass_in_electron_masses": {"300 K": [0.77, 0.77, 0.8, 0.75], "600 K": [0.8, 0.8, 0.81, 0.69], "900 K": [0.8, 0.81, 0.81, 0.69]}, "highest_power_factor_over_relaxation_time_1e10_W_per_m_K2_s": {"300 K": 3.8, "600 K": 10, "900 K": 16}, "doping_at_that_power_factor_per_cm3": {"300 K": 6e+19, "600 K": 2e+20, "900 K": 2e+20}, "seebeck_coefficient_at_that_power_factor_microvolt_per_K": {"300 K": -134, "600 K": -141, "900 K": -158}, "gap_of_these_bands_eV": 1.97}, "structure": {"origin_choice": 2, "cell": {"a": 9.308, "c": 7.774}, "sites": [["La", "4a", 0, 0.75, 0.125], ["Ta", "4b", 0, 0.25, 0.375], ["S", "16h", 0, 0.0616, 0.1924]], "relaxed_in": "r²SCAN+rVV10", "starting_structure": "a calculated one from the Alexandria database"}, "ground_state": {"method": "r²SCAN+rVV10", "program": "dft", "energy_above_hull_meV_per_atom": 68, "magnetic_order": "none"}, "notes_on_the_results": {"notes": ["The bands have a gap of 1.97 eV, against a gap of 1.96 eV without spin–orbit coupling. r²SCAN puts empty f bands too low and filled ones too high, so these results would be unreliable if the narrow f bands of La lay near a band edge, which this calculation doesn't tell.", "Within 0.3 eV of their bottom, the conduction bands have minima at Γ (one valley)."]}, "run_times": {"this_property": ["r²SCAN single point, 2 runs (12 atoms): 6 s (3×3×3 k-mesh) and 9 s (5×5×5 k-mesh) on 4 vCPUs (AMD EPYC).", "r²SCAN single point with band energies, 2 runs (12 atoms, 3×3×3 k-mesh): 9 s (bands at 9 k-points) and 11 s (bands at 37 k-points) on 4 vCPUs (AMD EPYC).", "r²SCAN+SOC single point with band energies, 3 runs (12 atoms, 3×3×3 k-mesh): from 8 s (bands at 18 k-points) to 19 s (bands at 81 k-points) on 16 vCPUs, summing to 37 s.", "BoltzTraP2, band interpolation and Boltzmann transport (12 atoms, 14 bands, 75 irreducible k-points): 5 s on 4 vCPUs (AMD EPYC).", "BoltzTraP2, band interpolation and search for valleys (12 atoms, 14 bands, 75 irreducible k-points): 3 s on 4 vCPUs (AMD EPYC).", "Together these used 13 vCPU-minutes."]}}